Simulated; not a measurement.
{"formula": "C14H17FN2O2S", "space_group": "P2_1", "property": "Bader charges", "method": {"name": "r²SCAN+rVV10, with Bader's analysis of the density", "program": "our DFT code", "known_error": "In our tests on over 100 crystals, our DFT code's and VASP's mean charges of an element differed by 0.01 e in the median, and by about 0.3 e at most, in perchlorates, where our DFT code's match a calculation with all the electrons."}, "notes": ["Sites are numbered by element in the order of the structure's list, and are given only where an element's atoms differ by 0.05 e or more.", "A Bader charge is not an oxidation state: in a salt it's usually smaller, and in an alloy it also counts how the atoms share the space.", "Our own script averages the atoms' charges, and gives any maximum of the density on a bond between two like atoms of a non-metal or metalloid to those atoms.", "The remaining notes are on the crystal's structure and ground state.", "In a crystal of molecules, the gap in r²SCAN+rVV10 was typically 35 to 45% narrower than by G₀W₀ in our tests."], "values": {"mean_charges_e": {"C": 0.22, "H": 0.06, "O": -1.28, "N": -1.17, "S": 1.59, "F": -0.69}, "charges_of_unlike_sites_e": {"C1": -0.02, "C2": -0.02, "C3": 0.22, "C4": -0.02, "C5": -0.05, "C6": -0.03, "C7": 0.27, "C8": -0.05, "C9": 0.0, "C10": -0.03, "C11": 1.52, "C12": 0.4, "C13": 0.54, "C14": 0.31, "H1": 0.09, "H2": 0.01, "H3": 0.0, "H4": 0.08, "H5": 0.08, "H6": 0.04, "H7": 0.02, "H8": 0.07, "H9": 0.04, "H10": 0.06, "H11": 0.08, "H12": 0.12, "H13": 0.05, "H14": 0.03, "H15": 0.08, "H16": 0.03, "H17": 0.08, "O1": -1.33, "O2": -1.23, "N1": -1.04, "N2": -1.31}, "mean_basin_volumes_Å3": {"C": 9.3, "H": 6.5, "O": 18.1, "N": 12.3, "S": 15.7, "F": 15.9}}, "structure": {"cell": {"a": 5.817, "b": 10.77, "c": 10.978, "beta": 102.02}, "sites": [["C", "2a", 0.0269, 0, 0.1613], ["C", "2a", 0.0457, 0.4748, 0.9655], ["C", "2a", 0.0711, 0.8524, 0.8493], ["C", "2a", 0.0956, 0.9004, 0.9776], ["C", "2a", 0.1102, 0.6046, 0.4291], ["C", "2a", 0.1368, 0.0954, 0.5461], ["C", "2a", 0.154, 0.3279, 0.2408], ["C", "2a", 0.2036, 0.737, 0.4492], ["C", "2a", 0.2389, 0.9539, 0.2286], ["C", "2a", 0.2768, 0.5115, 0.5051], ["C", "2a", 0.2813, 0.7692, 0.8524], ["C", "2a", 0.305, 0.8493, 0.0463], ["C", "2a", 0.3774, 0.8785, 0.1711], ["C", "2a", 0.3882, 0.1916, 0.9846], ["H", "2a", 0.0829, 0.5553, 0.7913], ["H", "2a", 0.0828, 0.8026, 0.3929], ["H", "2a", 0.1308, 0.1246, 0.4501], ["H", "2a", 0.1683, 0.2456, 0.2988], ["H", "2a", 0.2093, 0.512, 0.0187], ["H", "2a", 0.2013, 0.0002, 0.5578], ["H", "2a", 0.2009, 0.4185, 0.4991], ["H", "2a", 0.2205, 0.7607, 0.5475], ["H", "2a", 0.261, 0.155, 0.6081], ["H", "2a", 0.2306, 0.246, 0.9492], ["H", "2a", 0.2985, 0.9747, 0.3264], ["H", "2a", 0.3138, 0.3591, 0.2138], ["H", "2a", 0.3119, 0.5411, 0.6024], ["H", "2a", 0.3758, 0.7459, 0.4251], ["H", "2a", 0.3634, 0.1363, 0.0639], ["H", "2a", 0.4429, 0.5082, 0.4738], ["H", "2a", 0.423, 0.1319, 0.9102], ["O", "2a", 0.3269, 0.5795, 0.2357], ["O", "2a", 0.3277, 0.71, 0.766], ["N", "2a", 0.0036, 0.923, 0.7316], ["N", "2a", 0.4112, 0.7719, 0.9718], ["S", "2a", 0.0846, 0.5763, 0.26], ["F", "2a", 0.4183, 0.3341, 0.7625]], "relaxed_in": "r²SCAN+rVV10", "starting_structure": "a measured one from the Crystallography Open Database"}, "ground_state": {"method": "r²SCAN+rVV10", "program": "our DFT code", "energy_above_hull_meV_per_atom": 244, "magnetic_order": "none"}, "run_times": {"this_property": ["Our DFT code, r²SCAN+rVV10 single point with Bader charges (74 atoms, 60 k-points): 66 s on 16 vCPUs (Intel Xeon)."]}}